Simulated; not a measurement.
{"subject": "Diffusion of Si's own atoms, at charge 0, along the Σ11 (332)[1-10] symmetric tilt boundary of Si (diamond)", "series": ["Diffusion of the host's own atoms along grain boundaries of Si (diamond), in which the boundary changes"], "method": "Plane-wave PAW r²SCAN, at a cutoff of 300 eV, with no spin–orbit coupling, zero-point energy, tunnelling or entropy. The periodic cell has 300 sites and one defect, 11.5 Å from its images. Its size is fixed, as are the atoms at its second boundary, 14.5 Å away. The perfect crystal's cell has 216 sites, and meshes that are about as dense. A learned potential proposed the defect's forms and the hops between them, some of several atoms at once, within about 4.5 Å of the boundary. An optimiser of ours then relaxed on r²SCAN's forces the forms that might be lowest, and the forms and saddles of the lowest routes, aiming at 0.03 eV/Å, on 3 k-points and with a Gaussian smearing of 0.01 eV. Those runs had no spin. Hops in which atoms pass from site to site in a ring round the cell were left out. Each relaxed hop was traced from end to end, in steps that move no atom by more than about 0.7 Å, so a short one may have no points but its ends and its top. No frequencies were calculated. Each energy is a single point on 3 k-points, with a search for lower electronic states, extrapolated from a smearing of 0.01 eV. In the hybrids that search is the program's lighter one. The other methods are such single points on r²SCAN's deciding structures, on 3 k-points, scaled to their own volume of Si: HSE06 (300 eV, lengths × 0.999), DD-PBE0 (300 eV, lengths × 1.0024) and PBEsol (300 eV, lengths × 0.9978). Lengths, charges and moments are r²SCAN's. DD-PBE0 is a dielectric-dependent hybrid, whose share of exact exchange, 0.085, is one over r²SCAN's electronic permittivity of the host. Levels are means over the k-points, counted from the perfect crystal's valence edge. One with little share near the defect is the host's. A route is a chain of hops that carries the defect on without end, at least partly along the named direction, and its migration barrier is its highest point over that defect's lowest form. An activation energy adds the cost of forming that defect, with the host's atoms taken from or given to the perfect crystal.", "known_errors": "In random cases with a gap, a second search, twice as hard and on another potential, changed the easiest direction's value by 0.14 eV on average (10% of the mean value), and by over 0.1 eV in 2 of 12, and the other direction's by 0.05 eV on average (3% of the mean value), and by over 0.1 eV in 1 of 10. In tests, mostly of metals' grain boundaries, a new search in a cell of about twice the area changed the easiest direction's value by 0.15 eV on average (8% of the mean value), and by over 0.1 eV in 7 of 12, and the other direction's by 0.13 eV on average (6% of the mean value), and by over 0.1 eV in 3 of 11. One ordered boundary or interface at 0 K isn't a real one, which is more disordered and has many routes.", "lab_check": "Too few measurements could be compared to pass or fail our migration barriers in semiconductors. The mean error of r²SCAN was 1.39 eV for 5 activation energies of guests in polycrystalline Si, two of them of one guest (51% of their size, with 4 of ours too low). A dopant's measured one includes the cost of forming the defect that carries it, which a migration barrier doesn't. Counted instead from the dopant on its site, as we did only afterwards, As's two values are 30 and 33% too low.", "clean_boundary": {"method": "r²SCAN", "crystal": "diamond", "sigma": 11, "disorientation_deg": 50.48, "energy_J_m2": 0.437, "excess_volume_A": 0.03, "work_of_separation_J_m2": 2.91, "roomiest_hole_radius_A": 2.64, "roomiest_hole_radius_in_the_bulk_A": 2.36, "repeat_in_coincidence_cells": 1, "found_by": "A search of 6,220 trials on interatomic potentials, ranked by the learned PET-MAD, varied the grains' slide, the boundary's number of atoms and its repeat, at the crystal's composition. r²SCAN relaxed the lowest candidates, and this is the lowest of those that ended soundly, or the simplest that ties with it."}, "gap_of_the_perfect_crystal_eV": {"r²SCAN": 0.77, "HSE06": 1.13, "DD-PBE0": 0.99, "PBEsol": 0.47}, "doubts": ["Some of these results are doubtful; see the notes after them."], "in_the_perfect_crystal": [{"defect": "the Si vacancy", "searched": {"PET-MAD": {"starts": 5, "forms": 2, "paths": 6}, "r²SCAN": {"forms": 2, "paths": 1, "further_tops_looked_at": 1}}, "forms": [{"form": "A", "emptiest_Si_site_before_it_was_emptied": {"neighbours_A": {"Si": [2.36, 2.36, 2.36, 2.36]}, "next_atom_beyond_those_A": 3.85, "Voronoi_volume_A3": 20.2}, "nearest_atom_to_that_site_now_A": 2.09, "levels": {"r²SCAN": {"highest_filled": {"eV": -0.06, "share_near_the_defect": 0.19}, "lowest_empty": {"eV": 0.59, "share_near_the_defect": 0.39}}, "HSE06": {"highest_filled": {"eV": -0.03, "share_near_the_defect": 0.21}, "lowest_empty": {"eV": 0.92, "share_near_the_defect": 0.4}}}, "over_the_lowest_form_eV": {"r²SCAN": 0.0}}, {"form": "B", "emptiest_Si_site_before_it_was_emptied": {"neighbours_A": {"Si": [2.36, 2.36, 2.36, 2.36]}, "next_atom_beyond_those_A": 3.85, "Voronoi_volume_A3": 20.2}, "nearest_atom_to_that_site_now_A": 1.28, "host_atoms_well_off_their_sites": 1, "levels": {"r²SCAN": {"highest_filled": {"eV": 0.04, "share_near_the_defect": 0.17}, "lowest_empty": {"eV": 0.28, "share_near_the_defect": 0.28}, "cell_moment_muB": 2.0}}, "over_the_lowest_form_eV": {"r²SCAN": 0.29}}], "formation_energy_eV": {"r²SCAN": 4.06, "HSE06": 4.25, "DD-PBE0": 3.92, "PBEsol": 3.53}, "main_hops": [{"hop": 1, "between_forms": ["A", "B"], "atoms_that_move_A": [["Si", 1.05]], "Si_at_the_top": {"neighbours_A": {"Si": [2.65, 2.65, 2.66, 2.77, 2.77, 2.79]}, "next_atom_beyond_those_A": 3.99, "Voronoi_volume_A3": 20.3, "Bader_charge_e": 0.09, "moment_muB": 0.07}, "levels": {"r²SCAN": {"highest_filled": {"eV": 0.04, "share_near_the_defect": 0.28}, "lowest_empty": {"eV": 0.28, "share_near_the_defect": 0.44}, "cell_moment_muB": 2.0}, "HSE06": {"highest_filled": {"eV": 0.07, "share_near_the_defect": 0.3}, "lowest_empty": {"eV": 0.54, "share_near_the_defect": 0.48}, "cell_moment_muB": 2.0}}, "top": "Its higher end, as no barrier was found between the two.", "top_over_its_two_ends_eV": {"r²SCAN": [0.29, 0.0]}, "top_over_the_lowest_form_eV": {"r²SCAN": 0.29}}], "lowest_route_in_any_direction": {"hops_in_a_repeat": 4, "repeat_A": 3.85, "highest_hop": 1, "migration_barrier_eV": {"r²SCAN": 0.29, "HSE06": 0.38, "DD-PBE0": 0.33, "PBEsol": 0.17}}}, {"defect": "the Si interstitial", "searched": {"PET-MAD": {"starts": 64, "forms": 2, "paths": 94}, "r²SCAN": {"forms": 2, "paths": 22, "further_tops_looked_at": 22}}, "forms": [{"form": "A", "Si_atom_farthest_off_a_site": {"neighbours_A": {"Si": [2.37, 2.37, 2.37, 2.37, 2.38, 2.38]}, "next_atom_beyond_those_A": 3.45, "Voronoi_volume_A3": 16.1, "from_the_nearest_Si_site_A": 2.25, "Bader_charge_e": -0.2}, "host_atoms_well_off_their_sites": 1, "levels": {"r²SCAN": {"highest_filled": {"eV": 0.15, "share_near_the_defect": 0.43}, "lowest_empty": {"eV": 0.96, "share_near_the_defect": 0.06}}, "HSE06": {"highest_filled": {"eV": 0.28, "share_near_the_defect": 0.45}, "lowest_empty": {"eV": 1.33, "share_near_the_defect": 0.05}}}, "over_the_lowest_form_eV": {"r²SCAN": 0.0}}, {"form": "B", "Si_atom_farthest_off_a_site": {"neighbours_A": {"Si": [2.32, 2.39, 2.48, 2.48, 2.88, 2.89, 2.89]}, "next_atom_beyond_those_A": 3.36, "Voronoi_volume_A3": 18.3, "from_the_nearest_Si_site_A": 1.39, "Bader_charge_e": -0.12}, "host_atoms_well_off_their_sites": 2, "levels": {"r²SCAN": {"highest_filled": {"eV": -0.02, "share_near_the_defect": 0.33}, "lowest_empty": {"eV": 0.75, "share_near_the_defect": 0.32}}, "HSE06": {"highest_filled": {"eV": 0.05, "share_near_the_defect": 0.39}, "lowest_empty": {"eV": 1.13, "share_near_the_defect": 0.31}}}, "over_the_lowest_form_eV": {"r²SCAN": 0.06}}], "formation_energy_eV": {"r²SCAN": 4.13, "HSE06": 4.18, "DD-PBE0": 3.82, "PBEsol": 3.26}, "main_hops": [{"hop": 1, "between_forms": ["A", "A"], "atoms_that_move_A": [["Si", 2.23], ["Si", 2.23]], "Si_at_the_top": {"neighbours_A": {"Si": [2.24, 2.31, 2.47, 2.55, 2.58, 2.82]}, "next_atom_beyond_those_A": 2.99, "Voronoi_volume_A3": 16.8}, "levels": {"r²SCAN": {"highest_filled": {"share_near_the_defect": 0.57}, "lowest_empty": {"eV": 0.82, "share_near_the_defect": 0.36}}, "HSE06": {"highest_filled": {"eV": 0.42, "share_near_the_defect": 0.59}, "lowest_empty": {"eV": 1.19, "share_near_the_defect": 0.34}}}, "top_over_its_two_ends_eV": {"r²SCAN": [0.28, 0.28]}, "top_over_the_lowest_form_eV": {"r²SCAN": 0.28}}], "lowest_route_in_any_direction": {"hops_in_a_repeat": 1, "repeat_A": 3.85, "highest_hop": 1, "migration_barrier_eV": {"r²SCAN": 0.28, "HSE06": 0.32, "DD-PBE0": 0.3}}}], "at_the_boundary": [{"defect": "the Si vacancy", "searched": {"PET-MAD": {"starts": 47, "forms": 14, "paths": 35}, "r²SCAN": {"forms": 7, "paths": 8, "further_tops_looked_at": 7}}, "forms": [{"form": "A", "emptiest_Si_site_before_it_was_emptied": {"height_A": 0.17, "neighbours_A": {"Si": [2.3, 2.32, 2.35, 2.35]}, "next_atom_beyond_those_A": 3.54, "Voronoi_volume_A3": 19.3}, "nearest_atom_to_that_site_now_A": 1.92, "levels": {"r²SCAN": {"highest_filled": {"eV": -0.17, "share_near_the_defect": 0.18}, "lowest_empty": {"eV": 0.63, "share_near_the_defect": 0.32}}, "HSE06": {"highest_filled": {"eV": -0.12, "share_near_the_defect": 0.27}, "lowest_empty": {"eV": 0.96, "share_near_the_defect": 0.35}}}, "over_the_lowest_form_eV": {"r²SCAN": 0.0}}, {"form": "B", "emptiest_Si_site_before_it_was_emptied": {"height_A": 2.12, "neighbours_A": {"Si": [2.32, 2.32, 2.33, 2.33]}, "next_atom_beyond_those_A": 3.58, "Voronoi_volume_A3": 19.4}, "nearest_atom_to_that_site_now_A": 1.97, "levels": {"r²SCAN": {"highest_filled": {"eV": -0.2, "share_near_the_defect": 0.04}, "lowest_empty": {"eV": 0.75, "share_near_the_defect": 0.31}}}, "over_the_lowest_form_eV": {"r²SCAN": 0.2}}, {"form": "C", "emptiest_Si_site_before_it_was_emptied": {"height_A": 1.09, "neighbours_A": {"Si": [2.3, 2.37, 2.37, 2.37]}, "next_atom_beyond_those_A": 3.65, "Voronoi_volume_A3": 19.9}, "nearest_atom_to_that_site_now_A": 1.89, "levels": {"r²SCAN": {"highest_filled": {"eV": -0.16, "share_near_the_defect": 0.17}, "lowest_empty": {"eV": 0.58, "share_near_the_defect": 0.39}}}, "over_the_lowest_form_eV": {"r²SCAN": 0.2}}, {"form": "D", "emptiest_Si_site_before_it_was_emptied": {"height_A": 2.87, "neighbours_A": {"Si": [2.32, 2.37, 2.37, 2.38]}, "next_atom_beyond_those_A": 3.79, "Voronoi_volume_A3": 20.1}, "nearest_atom_to_that_site_now_A": 1.87, "levels": {"r²SCAN": {"highest_filled": {"eV": -0.13, "share_near_the_defect": 0.21}, "lowest_empty": {"eV": 0.57, "share_near_the_defect": 0.42}}}, "over_the_lowest_form_eV": {"r²SCAN": 0.61}}, {"form": "E", "emptiest_Si_site_before_it_was_emptied": {"height_A": 0.38, "neighbours_A": {"Si": [2.35, 2.37, 2.37, 2.48]}, "next_atom_beyond_those_A": 3.79, "Voronoi_volume_A3": 21.4}, "nearest_atom_to_that_site_now_A": 1.99, "levels": {"r²SCAN": {"highest_filled": {"eV": -0.05, "share_near_the_defect": 0.31}, "lowest_empty": {"eV": 0.4, "share_near_the_defect": 0.42}}}, "over_the_lowest_form_eV": {"r²SCAN": 0.7}}, {"form": "F", "emptiest_Si_site_before_it_was_emptied": {"height_A": 1.78, "neighbours_A": {"Si": [2.33, 2.33, 2.35, 2.4]}, "next_atom_beyond_those_A": 3.69, "Voronoi_volume_A3": 20.1}, "nearest_atom_to_that_site_now_A": 2.02, "levels": {"r²SCAN": {"highest_filled": {"eV": -0.2, "share_near_the_defect": 0.04}, "lowest_empty": {"eV": 0.5, "share_near_the_defect": 0.38}}}, "over_the_lowest_form_eV": {"r²SCAN": 0.81}}, {"form": "G", "emptiest_Si_site_before_it_was_emptied": {"height_A": 2.82, "neighbours_A": {"Si": [2.32, 2.36, 2.36, 2.4]}, "next_atom_beyond_those_A": 3.8, "Voronoi_volume_A3": 20.5}, "nearest_atom_to_that_site_now_A": 1.97, "levels": {"r²SCAN": {"highest_filled": {"eV": -0.12, "share_near_the_defect": 0.19}, "lowest_empty": {"eV": 0.5, "share_near_the_defect": 0.42}}}, "over_the_lowest_form_eV": {"r²SCAN": 1.03}}], "formation_energy_eV": {"r²SCAN": 2.73, "HSE06": 2.87, "DD-PBE0": 2.67, "PBEsol": 2.43}, "main_hops": [{"hop": 1, "between_forms": ["B", "B"], "atoms_that_move_A": [["Si", 0.71]], "Si_at_the_top": {"height_A": 0.58, "neighbours_A": {"Si": [2.41, 2.48, 2.49, 2.7, 2.72]}, "next_atom_beyond_those_A": 3.33, "Voronoi_volume_A3": 19.5, "moment_muB": 0.06}, "levels": {"r²SCAN": {"highest_filled": {"eV": 0.23, "share_near_the_defect": 0.52}, "lowest_empty": {"eV": 0.71, "share_near_the_defect": 0.48}, "cell_moment_muB": 1.33}}, "top_over_its_two_ends_eV": {"r²SCAN": [0.33, 0.33]}, "top_over_the_lowest_form_eV": {"r²SCAN": 0.52}}, {"hop": 2, "between_forms": ["B", "A"], "atoms_that_move_A": [["Si", 1.62]], "Si_at_the_top": {"height_A": 0.85, "neighbours_A": {"Si": [2.44, 2.56, 2.63, 2.65, 2.66, 2.91]}, "next_atom_beyond_those_A": 3.42, "Voronoi_volume_A3": 19.2, "moment_muB": -0.03}, "levels": {"r²SCAN": {"highest_filled": {"eV": 0.29, "share_near_the_defect": 0.49}, "lowest_empty": {"eV": 0.49, "share_near_the_defect": 0.48}, "cell_moment_muB": -0.67}}, "top_over_its_two_ends_eV": {"r²SCAN": [0.4, 0.6]}, "top_over_the_lowest_form_eV": {"r²SCAN": 0.6}}, {"hop": 3, "between_forms": ["B", "B"], "atoms_that_move_A": [["Si", 1.97], ["Si", 1.97]], "Si_at_the_top": {"height_A": 2.07, "neighbours_A": {"Si": [2.31, 2.36, 2.39, 2.68]}, "next_atom_beyond_those_A": 3.22, "Voronoi_volume_A3": 20.1}, "levels": {"r²SCAN": {"highest_filled": {"eV": 0.04, "share_near_the_defect": 0.49}, "lowest_empty": {"eV": 0.37, "share_near_the_defect": 0.52}}, "HSE06": {"highest_filled": {"eV": 0.13, "share_near_the_defect": 0.51}, "lowest_empty": {"eV": 0.64, "share_near_the_defect": 0.55}}}, "top_over_its_two_ends_eV": {"r²SCAN": [0.6, 0.6]}, "top_over_the_lowest_form_eV": {"r²SCAN": 0.8}}, {"hop": 4, "between_forms": ["F", "E"], "atoms_that_move_A": [["Si", 1.68]], "Si_at_the_top": {"height_A": 0.98, "neighbours_A": {"Si": [2.61, 2.63, 2.68, 2.69, 2.94, 3.02]}, "next_atom_beyond_those_A": 4.01, "Voronoi_volume_A3": 21.3, "moment_muB": 0.03}, "levels": {"r²SCAN": {"highest_filled": {"eV": -0.01, "share_near_the_defect": 0.4}, "lowest_empty": {"eV": 0.17, "share_near_the_defect": 0.46}, "cell_moment_muB": 1.32}}, "top_over_its_two_ends_eV": {"r²SCAN": [0.37, 0.48]}, "top_over_the_lowest_form_eV": {"r²SCAN": 1.17}}, {"hop": 5, "between_forms": ["A", "E"], "atoms_that_move_A": [["Si", 2.41], ["Si", 1.84]], "Si_at_the_top": {"height_A": 0.94, "neighbours_A": {"Si": [2.46, 2.49, 2.7, 2.75]}, "next_atom_beyond_those_A": 3.18, "Voronoi_volume_A3": 22.2, "moment_muB": -0.02}, "levels": {"r²SCAN": {"highest_filled": {"eV": -0.09, "share_near_the_defect": 0.36}, "lowest_empty": {"eV": 0.28, "share_near_the_defect": 0.49}}, "HSE06": {"highest_filled": {"eV": -0.04, "share_near_the_defect": 0.39}, "lowest_empty": {"eV": 0.55, "share_near_the_defect": 0.51}}}, "top_over_its_two_ends_eV": {"r²SCAN": [1.28, 0.59]}, "top_over_the_lowest_form_eV": {"r²SCAN": 1.28}}, {"hop": 6, "between_forms": ["F", "B"], "atoms_that_move_A": [["Si", 2.07], ["Si", 1.99], ["Si", 1.76]], "Si_at_the_top": {"height_A": 1.55, "neighbours_A": {"Si": [2.63, 2.66, 2.69, 2.74, 2.75, 2.77]}, "next_atom_beyond_those_A": 3.65, "Voronoi_volume_A3": 20.3}, "levels": {"r²SCAN": {"highest_filled": {"eV": -0.08, "share_near_the_defect": 0.39}, "lowest_empty": {"eV": 0.2, "share_near_the_defect": 0.51}}, "HSE06": {"highest_filled": {"eV": -0.0, "share_near_the_defect": 0.44}, "lowest_empty": {"eV": 0.43, "share_near_the_defect": 0.55}}}, "top_over_its_two_ends_eV": {"r²SCAN": [0.5, 1.11]}, "top_over_the_lowest_form_eV": {"r²SCAN": 1.31}}], "lowest_route_along_[1-10]": {"hops_in_a_repeat": 2, "repeat_A": {"[1-10]": 3.85, "[11-3]": 0.0}, "highest_hop": 3, "migration_barrier_eV": {"r²SCAN": 0.8, "HSE06": 0.87, "DD-PBE0": 0.7, "PBEsol": 0.45}}, "lowest_route_along_[11-3]": {"hops_in_a_repeat": 8, "repeat_A": {"[1-10]": 3.85, "[11-3]": 18.06}, "highest_hop": 6, "migration_barrier_eV": {"r²SCAN": 1.31, "HSE06": 1.44, "DD-PBE0": 1.23, "PBEsol": 1.01}}}, {"defect": "the Si interstitial", "searched": {"PET-MAD": {"starts": 186, "forms": 46, "paths": 1318}, "r²SCAN": {"forms": 15, "paths": 27, "further_tops_looked_at": 22}}, "forms": [{"form": "A", "Si_atom_farthest_off_a_site": {"height_A": 0.75, "neighbours_A": {"Si": [2.26, 2.29]}, "next_atom_beyond_those_A": 2.91, "Voronoi_volume_A3": 21.3, "from_the_nearest_Si_site_A": 1.88}, "host_atoms_well_off_their_sites": 1, "levels": {"r²SCAN": {"highest_filled": {"eV": -0.17, "share_near_the_defect": 0.18}, "lowest_empty": {"eV": 0.8, "share_near_the_defect": 0.41}}, "HSE06": {"highest_filled": {"eV": -0.16, "share_near_the_defect": 0.2}, "lowest_empty": {"eV": 1.18, "share_near_the_defect": 0.4}}}, "over_the_lowest_form_eV": {"r²SCAN": 0.0}}, {"form": "B", "Si_atom_farthest_off_a_site": {"height_A": 0.76, "neighbours_A": {"Si": [2.49, 2.51, 2.6, 2.67, 2.68, 2.68, 2.73]}, "next_atom_beyond_those_A": 3.58, "Voronoi_volume_A3": 19.8, "from_the_nearest_Si_site_A": 2.35}, "host_atoms_well_off_their_sites": 1, "levels": {"r²SCAN": {"highest_filled": {"eV": 0.14, "share_near_the_defect": 0.5}, "lowest_empty": {"eV": 0.93, "share_near_the_defect": 0.16}}}, "over_the_lowest_form_eV": {"r²SCAN": 0.36}}, {"form": "C", "Si_atom_farthest_off_a_site": {"height_A": 0.77, "neighbours_A": {"Si": [2.5, 2.51, 2.59, 2.67, 2.67, 2.69, 2.74]}, "next_atom_beyond_those_A": 3.58, "Voronoi_volume_A3": 19.8, "from_the_nearest_Si_site_A": 2.36}, "host_atoms_well_off_their_sites": 1, "levels": {"r²SCAN": {"highest_filled": {"eV": 0.14, "share_near_the_defect": 0.5}, "lowest_empty": {"eV": 0.93, "share_near_the_defect": 0.17}}}, "over_the_lowest_form_eV": {"r²SCAN": 0.36}}, {"form": "D", "Si_atom_farthest_off_a_site": {"height_A": 0.63, "neighbours_A": {"Si": [2.32, 2.33]}, "next_atom_beyond_those_A": 2.79, "Voronoi_volume_A3": 22.7, "from_the_nearest_Si_site_A": 1.98}, "host_atoms_well_off_their_sites": 1, "levels": {"r²SCAN": {"highest_filled": {"eV": -0.1, "share_near_the_defect": 0.32}, "lowest_empty": {"eV": 0.44, "share_near_the_defect": 0.5}}}, "over_the_lowest_form_eV": {"r²SCAN": 0.41}}, {"form": "E", "Si_atom_farthest_off_a_site": {"height_A": 1.48, "neighbours_A": {"Si": [2.28, 2.33]}, "next_atom_beyond_those_A": 2.87, "Voronoi_volume_A3": 21.6, "from_the_nearest_Si_site_A": 1.8}, "host_atoms_well_off_their_sites": 1, "levels": {"r²SCAN": {"highest_filled": {"eV": -0.08, "share_near_the_defect": 0.35}, "lowest_empty": {"eV": 0.72, "share_near_the_defect": 0.44}}}, "over_the_lowest_form_eV": {"r²SCAN": 0.43}}, {"form": "F", "Si_atom_farthest_off_a_site": {"height_A": 1.84, "neighbours_A": {"Si": [2.24, 2.35, 2.63, 2.7, 2.8]}, "next_atom_beyond_those_A": 3.17, "Voronoi_volume_A3": 20.5, "from_the_nearest_Si_site_A": 1.77}, "host_atoms_well_off_their_sites": 1, "levels": {"r²SCAN": {"highest_filled": {"eV": -0.08, "share_near_the_defect": 0.42}, "lowest_empty": {"eV": 0.91, "share_near_the_defect": 0.28}}}, "over_the_lowest_form_eV": {"r²SCAN": 0.45}}, {"form": "G", "Si_atom_farthest_off_a_site": {"height_A": 1.06, "neighbours_A": {"Si": [2.26, 2.26]}, "next_atom_beyond_those_A": 2.84, "Voronoi_volume_A3": 19.4, "from_the_nearest_Si_site_A": 1.69}, "host_atoms_well_off_their_sites": 1, "levels": {"r²SCAN": {"highest_filled": {"eV": 0.06, "share_near_the_defect": 0.49}, "lowest_empty": {"eV": 0.9, "share_near_the_defect": 0.22}}}, "over_the_lowest_form_eV": {"r²SCAN": 0.76}}, {"form": "H", "Si_atom_farthest_off_a_site": {"height_A": 0.24, "neighbours_A": {"Si": [2.28, 2.28]}, "next_atom_beyond_those_A": 2.66, "Voronoi_volume_A3": 20.2, "from_the_nearest_Si_site_A": 1.72}, "host_atoms_well_off_their_sites": 3, "levels": {"r²SCAN": {"highest_filled": {"eV": -0.18, "share_near_the_defect": 0.16}, "lowest_empty": {"eV": 0.92, "share_near_the_defect": 0.12}}}, "over_the_lowest_form_eV": {"r²SCAN": 1.02}}, {"form": "I", "Si_atom_farthest_off_a_site": {"height_A": 2.63, "neighbours_A": {"Si": [2.29, 2.31, 2.51, 2.55]}, "next_atom_beyond_those_A": 2.83, "Voronoi_volume_A3": 18.2, "from_the_nearest_Si_site_A": 1.58}, "host_atoms_well_off_their_sites": 2, "levels": {"r²SCAN": {"highest_filled": {"eV": 0.07, "share_near_the_defect": 0.46}, "lowest_empty": {"eV": 0.94, "share_near_the_defect": 0.17}}}, "over_the_lowest_form_eV": {"r²SCAN": 1.21}}, {"form": "J", "Si_atom_farthest_off_a_site": {"height_A": 1.88, "neighbours_A": {"Si": [2.22, 2.25, 2.39]}, "next_atom_beyond_those_A": 2.76, "Voronoi_volume_A3": 17.9, "from_the_nearest_Si_site_A": 1.47}, "host_atoms_well_off_their_sites": 2, "levels": {"r²SCAN": {"highest_filled": {"eV": 0.06, "share_near_the_defect": 0.47}, "lowest_empty": {"eV": 0.93, "share_near_the_defect": 0.13}}}, "over_the_lowest_form_eV": {"r²SCAN": 1.36}}, {"form": "K", "Si_atom_farthest_off_a_site": {"height_A": 2.31, "neighbours_A": {"Si": [2.25, 2.31]}, "next_atom_beyond_those_A": 2.6, "Voronoi_volume_A3": 17.2, "from_the_nearest_Si_site_A": 1.79}, "host_atoms_well_off_their_sites": 1, "levels": {"r²SCAN": {"highest_filled": {"eV": 0.12, "share_near_the_defect": 0.48}, "lowest_empty": {"eV": 0.9, "share_near_the_defect": 0.24}}}, "over_the_lowest_form_eV": {"r²SCAN": 1.44}}, {"form": "L", "Si_atom_farthest_off_a_site": {"height_A": 2.54, "neighbours_A": {"Si": [2.37, 2.38, 2.38, 2.43, 2.44, 2.6]}, "next_atom_beyond_those_A": 2.91, "Voronoi_volume_A3": 15.7, "from_the_nearest_Si_site_A": 2.2}, "host_atoms_well_off_their_sites": 1, "levels": {"r²SCAN": {"highest_filled": {"eV": 0.45, "share_near_the_defect": 0.47}, "lowest_empty": {"eV": 0.95, "share_near_the_defect": 0.12}}}, "over_the_lowest_form_eV": {"r²SCAN": 1.5}}], "formation_energy_eV": {"r²SCAN": 2.5, "HSE06": 2.48, "DD-PBE0": 2.29, "PBEsol": 2.04}, "main_hops": [{"hop": 1, "between_forms": ["C", "C"], "atoms_that_move_A": [["Si", 1.96]], "Si_at_the_top": {"height_A": 0.93, "neighbours_A": {"Si": [2.45, 2.45, 2.5]}, "next_atom_beyond_those_A": 2.78, "Voronoi_volume_A3": 19.9, "moment_muB": -0.09}, "levels": {"r²SCAN": {"highest_filled": {"eV": 0.51, "share_near_the_defect": 0.5}, "lowest_empty": {"eV": 0.81, "share_near_the_defect": 0.33}}, "HSE06": {"highest_filled": {"eV": 0.67, "share_near_the_defect": 0.54}, "lowest_empty": {"eV": 1.15, "share_near_the_defect": 0.36}}}, "top_over_its_two_ends_eV": {"r²SCAN": [0.39, 0.39]}, "top_over_the_lowest_form_eV": {"r²SCAN": 0.75}}, {"hop": 2, "between_forms": ["D", "C"], "atoms_that_move_A": [["Si", 1.11]], "Si_at_the_top": {"height_A": 0.7, "neighbours_A": {"Si": [2.35, 2.44, 2.64, 2.79, 2.83, 2.94]}, "next_atom_beyond_those_A": 3.21, "Voronoi_volume_A3": 20.9, "moment_muB": -0.2}, "levels": {"r²SCAN": {"highest_filled": {"eV": 0.25, "share_near_the_defect": 0.51}, "lowest_empty": {"eV": 0.67, "share_near_the_defect": 0.49}}, "HSE06": {"highest_filled": {"eV": 0.35, "share_near_the_defect": 0.53}, "lowest_empty": {"eV": 1.02, "share_near_the_defect": 0.5}}}, "top_over_its_two_ends_eV": {"r²SCAN": [0.34, 0.39]}, "top_over_the_lowest_form_eV": {"r²SCAN": 0.75}}, {"hop": 3, "between_forms": ["K", "L"], "atoms_that_move_A": [["Si", 1.19]], "Si_at_the_top": {"height_A": 2.34, "neighbours_A": {"Si": [2.26, 2.35, 2.35, 2.44, 2.45, 2.65]}, "next_atom_beyond_those_A": 3.31, "Voronoi_volume_A3": 16.0}, "levels": {"r²SCAN": {"highest_filled": {"eV": 0.23, "share_near_the_defect": 0.54}, "lowest_empty": {"eV": 0.95, "share_near_the_defect": 0.14}}}, "top_over_its_two_ends_eV": {"r²SCAN": [0.12, 0.06]}, "top_over_the_lowest_form_eV": {"r²SCAN": 1.56}}, {"hop": 4, "between_forms": ["L", "A"], "atoms_that_move_A": [["Si", 1.95], ["Si", 1.82]], "Si_at_the_top": {"height_A": 2.4, "neighbours_A": {"Si": [2.41, 2.41, 2.47, 2.5, 2.5, 2.63, 2.78, 2.91]}, "next_atom_beyond_those_A": 3.15, "Voronoi_volume_A3": 15.8}, "levels": {"r²SCAN": {"highest_filled": {"eV": 0.56, "share_near_the_defect": 0.59}, "lowest_empty": {"eV": 0.89, "share_near_the_defect": 0.36}}}, "top_over_its_two_ends_eV": {"r²SCAN": [0.28, 1.78]}, "top_over_the_lowest_form_eV": {"r²SCAN": 1.78}}, {"hop": 5, "between_forms": ["K", "J"], "atoms_that_move_A": [["Si", 0.86], ["Si", 0.84]], "Si_at_the_top": {"height_A": 3.5, "neighbours_A": {"Si": [2.34, 2.35, 2.41, 2.45, 2.7]}, "next_atom_beyond_those_A": 3.61, "Voronoi_volume_A3": 19.7}, "levels": {"r²SCAN": {"highest_filled": {"eV": 0.65, "share_near_the_defect": 0.51}, "lowest_empty": {"eV": 0.94, "share_near_the_defect": 0.11}}, "HSE06": {"highest_filled": {"eV": 0.8, "share_near_the_defect": 0.54}, "lowest_empty": {"eV": 1.31, "share_near_the_defect": 0.1}}}, "top_over_its_two_ends_eV": {"r²SCAN": [0.38, 0.46]}, "top_over_the_lowest_form_eV": {"r²SCAN": 1.82}}, {"hop": 6, "between_forms": ["H", "J"], "atoms_that_move_A": [["Si", 2.97], ["Si", 2.03], ["Si", 1.24], ["Si", 1.09], ["Si", 0.91]], "Si_at_the_top": {"height_A": 1.37, "neighbours_A": {"Si": [2.33, 2.39, 2.52, 2.52, 2.54, 2.55, 2.92, 2.94, 2.97, 3.01]}, "next_atom_beyond_those_A": 3.99, "Voronoi_volume_A3": 15.7, "moment_muB": 0.15}, "levels": {"r²SCAN": {"highest_filled": {"eV": 0.92, "share_near_the_defect": 0.32}, "lowest_empty": {"eV": 0.96, "share_near_the_defect": 0.08}, "cell_moment_muB": 0.67}, "HSE06": {"highest_filled": {"eV": 1.26, "share_near_the_defect": 0.37}, "lowest_empty": {"eV": 1.33, "share_near_the_defect": 0.07}, "cell_moment_muB": 0.67}}, "top_over_its_two_ends_eV": {"r²SCAN": [0.83, 0.49]}, "top_over_the_lowest_form_eV": {"r²SCAN": 1.85}}], "lowest_route_along_[1-10]": {"hops_in_a_repeat": 3, "repeat_A": {"[1-10]": 3.85, "[11-3]": 0.0}, "highest_hop": 2, "migration_barrier_eV": {"r²SCAN": 0.75, "HSE06": 0.86, "DD-PBE0": 0.73, "PBEsol": 0.52}}, "lowest_route_along_[11-3]": {"hops_in_a_repeat": 12, "repeat_A": {"[1-10]": 3.85, "[11-3]": 18.06}, "highest_hop": 6, "migration_barrier_eV": {"r²SCAN": 1.85, "HSE06": 2.08, "DD-PBE0": 1.82, "PBEsol": 1.39}}}], "result": {"in the perfect crystal": {"carried_in_r²SCAN_by": "the Si vacancy", "activation_energy_eV": {"r²SCAN": 4.35, "HSE06": 4.5, "DD-PBE0": 4.12, "PBEsol": 3.58}}, "along [1-10]": {"carried_in_r²SCAN_by": "the Si interstitial", "activation_energy_eV": {"r²SCAN": 3.25, "HSE06": 3.33, "DD-PBE0": 3.02, "PBEsol": 2.56}}, "along [11-3]": {"carried_in_r²SCAN_by": "the Si vacancy", "activation_energy_eV": {"r²SCAN": 4.04, "HSE06": 4.3, "DD-PBE0": 3.91, "PBEsol": 3.43}}, "easiest_direction_less_the_perfect_crystal_eV": {"r²SCAN": -1.1, "HSE06": -1.17, "DD-PBE0": -1.1}, "log10_rates": {"about": "The common logarithm of (kT/h) exp(−E/kT), per second, with that activation energy as E. The prefactor is assumed, and entropies and correlation are left out, so it may be off by a few powers of ten.", "at_400_C": {"easiest direction": {"r²SCAN": -11.2, "HSE06": -11.8, "DD-PBE0": -9.5, "PBEsol": -6.0, "spread": 5.8}, "perfect crystal": {"r²SCAN": -19.4, "HSE06": -20.5, "DD-PBE0": -17.7, "PBEsol": -13.7, "spread": 6.8}}, "at_1000_C": {"easiest direction": {"r²SCAN": 0.6, "HSE06": 0.2, "DD-PBE0": 1.5, "PBEsol": 3.3, "spread": 3.1}, "perfect crystal": {"r²SCAN": -3.8, "HSE06": -4.4, "DD-PBE0": -2.9, "PBEsol": -0.7, "spread": 3.7}}}}, "structures": {"of": "the Si interstitial, at the boundary, relaxed in r²SCAN", "cell_A": [[11.549, 0.0, 0.0], [0.0, 18.0565, 0.0], [0.0, 0.0, 29.0763]], "boundary_at_z_A": 14.54, "symbols": "Si Si Si Si Si Si Si Si Si Si Si Si Si Si Si Si Si Si Si Si Si Si Si Si Si Si Si Si Si Si Si Si Si Si Si Si Si Si Si Si Si Si Si Si Si Si Si Si Si Si Si Si Si Si Si Si Si Si Si Si Si Si Si Si Si Si Si Si Si Si Si Si Si Si Si Si Si Si Si Si Si Si Si Si Si Si Si Si Si Si Si Si Si Si Si Si Si Si Si Si Si Si Si Si Si Si Si Si Si Si Si Si Si Si Si Si Si Si Si Si Si Si Si Si Si Si Si Si Si Si Si Si Si Si Si Si Si Si Si Si Si Si Si Si Si Si Si Si Si Si Si Si Si Si Si Si Si Si Si Si Si Si Si Si Si Si Si Si Si Si Si Si Si Si Si Si Si Si Si Si Si Si Si Si Si Si Si Si Si Si Si Si Si Si Si Si Si Si Si Si Si Si Si Si Si Si Si Si Si Si Si Si Si Si Si Si Si Si Si Si Si Si Si Si Si Si Si Si Si Si Si Si Si Si Si Si Si Si Si Si Si Si Si Si Si Si Si Si Si Si Si Si Si Si Si Si Si Si Si Si Si Si Si Si Si Si Si Si Si Si Si Si Si Si Si Si Si Si Si Si Si Si Si Si Si Si Si Si Si Si Si Si Si Si Si Si Si Si Si Si Si", "lowest_form_A": [[1.92, 2.12, 0.17], [0.0, 5.42, 0.38], [0.0, 0.84, 0.59], [1.92, 4.23, 1.09], [1.92, 8.54, 1.34], [0.0, 7.3, 1.78], [1.92, 16.33, 27.29], [0.0, 17.57, 27.74], [0.0, 13.26, 27.99], [1.92, 9.87, 28.49], [1.92, 14.45, 28.7], [0.0, 11.14, 28.9], [5.77, 2.12, 0.17], [3.85, 5.42, 0.38], [3.85, 0.84, 0.59], [5.77, 4.23, 1.09], [5.77, 8.54, 1.34], [3.85, 7.3, 1.78], [5.77, 16.33, 27.29], [3.85, 17.57, 27.74], [3.85, 13.26, 27.99], [5.77, 9.87, 28.49], [5.77, 14.45, 28.7], [3.85, 11.14, 28.9], [9.62, 2.12, 0.17], [7.7, 5.42, 0.38], [7.7, 0.84, 0.59], [9.62, 4.23, 1.09], [9.62, 8.54, 1.34], [7.7, 7.3, 1.78], [9.62, 16.33, 27.29], [7.7, 17.57, 27.74], [7.7, 13.26, 27.99], [9.62, 9.87, 28.49], [9.62, 14.45, 28.7], [7.7, 11.14, 28.9], [1.92, 14.84, 2.06], [0.0, 11.52, 2.11], [1.92, 10.37, 2.76], [-0.0, 0.17, 2.81], [0.0, 13.71, 2.86], [1.92, 16.94, 3.26], [1.92, 3.61, 3.38], [-0.0, 2.31, 3.88], [-0.0, 6.79, 4.12], [1.92, 5.56, 4.7], [1.92, 9.95, 5.0], [-0.0, 13.3, 5.19], [-0.0, 8.72, 5.5], [1.91, 16.57, 5.62], [1.92, 12.1, 5.9], [-0.0, 1.89, 6.19], [-0.0, 15.36, 6.29], [1.92, 0.63, 6.72], [1.92, 5.12, 7.02], [-0.0, 3.85, 7.51], [-0.01, 8.33, 7.82], [1.91, 11.69, 8.22], [1.92, 7.08, 8.34], [-0.0, 14.94, 8.6], [-0.01, 10.47, 8.89], [1.91, 0.24, 9.04], [1.91, 13.74, 9.32], [-0.02, 17.07, 9.54], [-0.0, 3.41, 9.83], [1.92, 2.18, 10.41], [1.91, 6.67, 10.66], [-0.0, 5.36, 11.15], [-0.02, 10.11, 11.27], [1.89, 13.34, 11.67], [1.91, 8.82, 11.71], [-0.02, 16.65, 11.79], [1.92, 15.53, 12.43], [-0.05, 12.21, 12.5], [1.92, 1.7, 12.76], [-0.01, 0.45, 13.2], [-0.0, 4.77, 13.44], [1.92, 8.17, 13.94], [1.93, 3.59, 14.16], [-0.0, 6.89, 14.35], [1.93, 15.92, 14.72], [0.0, 12.64, 14.95], [0.0, 17.2, 15.14], [1.94, 13.81, 15.66], [1.92, 9.51, 15.87], [0.0, 10.74, 16.32], [1.93, 3.22, 16.62], [-0.0, 6.54, 16.65], [1.93, 7.67, 17.29], [0.01, 17.88, 17.36], [0.0, 4.35, 17.41], [1.94, 1.12, 17.82], [1.95, 14.44, 17.96], [0.07, 15.78, 18.51], [0.01, 11.25, 18.67], [1.93, 12.48, 19.26], [1.93, 8.09, 19.54], [0.01, 4.74, 19.75], [0.01, 9.31, 20.05], [1.94, 1.48, 20.19], [1.93, 5.94, 20.45], [0.04, 16.18, 20.8], [0.01, 2.69, 20.85], [1.95, 17.42, 21.3], [1.93, 12.91, 21.58], [0.02, 14.18, 22.08], [0.01, 9.69, 22.37], [1.93, 6.35, 22.77], [1.93, 10.94, 22.89], [0.01, 3.1, 23.17], [0.01, 7.56, 23.43], [1.94, 17.79, 23.61], [1.93, 4.29, 23.87], [0.0, 0.95, 24.08], [0.01, 14.61, 24.39], [1.93, 15.84, 24.96], [1.93, 11.36, 25.21], [0.01, 12.66, 25.7], [0.0, 7.92, 25.8], [1.93, 4.68, 26.21], [1.93, 9.21, 26.26], [0.0, 1.35, 26.32], [1.93, 2.49, 26.96], [0.0, 5.81, 27.0], [5.77, 14.84, 2.07], [3.84, 11.52, 2.11], [5.77, 10.38, 2.75], [3.85, 0.17, 2.81], [3.84, 13.71, 2.86], [5.77, 16.94, 3.27], [5.77, 3.61, 3.38], [3.84, 2.31, 3.88], [3.84, 6.78, 4.12], [5.76, 5.55, 4.7], [5.77, 9.94, 4.99], [3.84, 13.3, 5.19], [3.84, 8.72, 5.5], [5.77, 16.57, 5.64], [5.76, 12.1, 5.88], [3.84, 1.88, 6.19], [3.83, 15.36, 6.28], [5.77, 0.64, 6.71], [5.76, 5.1, 7.01], [3.84, 3.85, 7.51], [3.84, 8.33, 7.81], [5.75, 11.68, 8.18], [5.76, 7.07, 8.32], [3.82, 14.94, 8.59], [3.84, 10.47, 8.87], [5.77, 0.25, 9.04], [5.74, 13.74, 9.28], [3.84, 17.08, 9.53], [3.84, 3.41, 9.83], [5.77, 2.19, 10.41], [5.76, 6.64, 10.64], [3.83, 5.36, 11.15], [3.83, 10.1, 11.25], [5.69, 13.35, 11.61], [5.76, 8.8, 11.67], [3.85, 16.66, 11.78], [5.78, 15.52, 12.44], [3.81, 12.21, 12.46], [5.77, 1.7, 12.76], [3.85, 0.46, 13.2], [3.85, 4.78, 13.45], [5.8, 8.2, 13.93], [5.77, 3.58, 14.16], [3.87, 6.92, 14.35], [5.78, 15.93, 14.72], [3.86, 12.62, 14.92], [3.85, 17.2, 15.14], [5.72, 13.86, 15.71], [5.79, 9.53, 15.88], [3.85, 10.74, 16.33], [5.78, 3.21, 16.62], [3.86, 6.54, 16.65], [5.79, 7.69, 17.3], [3.86, 17.87, 17.36], [3.86, 4.35, 17.4], [5.78, 1.11, 17.82], [5.77, 14.45, 17.98], [3.86, 15.75, 18.47], [3.86, 11.25, 18.68], [5.77, 12.48, 19.28], [5.78, 8.09, 19.55], [3.86, 4.75, 19.75], [3.86, 9.31, 20.05], [5.78, 1.47, 20.19], [5.78, 5.94, 20.45], [3.85, 16.16, 20.77], [3.86, 2.69, 20.85], [5.78, 17.4, 21.28], [5.78, 12.92, 21.59], [3.85, 14.18, 22.07], [3.86, 9.69, 22.37], [5.78, 6.35, 22.77], [5.78, 10.94, 22.9], [3.86, 3.1, 23.17], [3.86, 7.56, 23.43], [5.78, 17.78, 23.59], [5.78, 4.29, 23.87], [3.86, 0.96, 24.09], [3.85, 14.61, 24.39], [5.78, 15.83, 24.96], [5.78, 11.36, 25.21], [3.85, 12.66, 25.7], [3.85, 7.92, 25.8], [5.78, 4.68, 26.21], [5.78, 9.21, 26.26], [3.86, 1.36, 26.33], [5.78, 2.5, 26.96], [3.85, 5.82, 27.0], [9.62, 14.84, 2.07], [7.7, 11.51, 2.12], [9.63, 10.38, 2.75], [7.7, 0.17, 2.81], [7.7, 13.7, 2.86], [9.62, 16.94, 3.27], [9.62, 3.61, 3.38], [7.7, 2.32, 3.88], [7.7, 6.75, 4.09], [9.62, 5.55, 4.7], [9.62, 9.94, 4.99], [7.69, 13.3, 5.2], [7.69, 8.69, 5.42], [9.62, 16.57, 5.64], [9.62, 12.1, 5.88], [7.69, 1.89, 6.19], [7.69, 15.36, 6.3], [9.62, 0.64, 6.71], [9.62, 5.11, 7.01], [7.69, 3.85, 7.51], [7.69, 8.26, 7.69], [9.62, 11.67, 8.18], [9.62, 7.07, 8.32], [7.68, 14.94, 8.62], [7.68, 10.39, 8.65], [9.62, 0.25, 9.04], [9.62, 13.74, 9.27], [7.69, 17.08, 9.54], [7.69, 3.42, 9.83], [9.62, 2.19, 10.41], [9.62, 6.65, 10.64], [7.69, 5.36, 11.15], [7.68, 9.96, 10.93], [9.6, 13.33, 11.6], [9.6, 8.8, 11.68], [7.7, 16.68, 11.79], [9.59, 15.5, 12.45], [7.6, 12.04, 11.96], [9.62, 1.7, 12.76], [7.69, 0.46, 13.21], [7.69, 4.76, 13.44], [9.6, 8.15, 13.92], [9.62, 3.58, 14.16], [7.69, 6.88, 14.36], [9.62, 15.91, 14.74], [8.84, 11.56, 13.79], [7.7, 17.2, 15.15], [9.74, 13.9, 15.86], [9.61, 9.53, 15.84], [7.7, 10.74, 16.5], [9.63, 3.21, 16.62], [7.7, 6.53, 16.66], [9.62, 7.69, 17.29], [7.71, 17.88, 17.37], [7.7, 4.34, 17.41], [9.63, 1.11, 17.82], [9.7, 14.51, 18.09], [7.71, 15.74, 18.45], [7.71, 11.24, 18.8], [9.65, 12.49, 19.3], [9.63, 8.09, 19.55], [7.71, 4.74, 19.75], [7.71, 9.29, 20.12], [9.63, 1.47, 20.19], [9.63, 5.94, 20.45], [7.71, 16.15, 20.76], [7.71, 2.68, 20.85], [9.64, 17.4, 21.27], [9.64, 12.91, 21.6], [7.71, 14.18, 22.07], [7.71, 9.68, 22.42], [9.63, 6.35, 22.77], [9.64, 10.94, 22.91], [7.7, 3.09, 23.17], [7.7, 7.54, 23.46], [9.63, 17.78, 23.59], [9.63, 4.29, 23.87], [7.71, 0.95, 24.08], [7.7, 14.61, 24.38], [9.63, 15.83, 24.95], [9.63, 11.36, 25.22], [7.7, 12.66, 25.7], [7.7, 7.91, 25.82], [9.63, 4.68, 26.21], [9.63, 9.21, 26.27], [7.7, 1.35, 26.32], [9.63, 2.49, 26.96], [7.7, 5.81, 27.01], [7.77, 12.8, 15.4]], "top_of_the_easiest_route_A": [[1.92, 2.12, 0.17], [0.0, 5.42, 0.38], [0.0, 0.84, 0.59], [1.92, 4.23, 1.09], [1.92, 8.54, 1.34], [0.0, 7.3, 1.78], [1.92, 16.33, 27.29], [0.0, 17.57, 27.74], [0.0, 13.26, 27.99], [1.92, 9.87, 28.49], [1.92, 14.45, 28.7], [0.0, 11.14, 28.9], [5.77, 2.12, 0.17], [3.85, 5.42, 0.38], [3.85, 0.84, 0.59], [5.77, 4.23, 1.09], [5.77, 8.54, 1.34], [3.85, 7.3, 1.78], [5.77, 16.33, 27.29], [3.85, 17.57, 27.74], [3.85, 13.26, 27.99], [5.77, 9.87, 28.49], [5.77, 14.45, 28.7], [3.85, 11.14, 28.9], [9.62, 2.12, 0.17], [7.7, 5.42, 0.38], [7.7, 0.84, 0.59], [9.62, 4.23, 1.09], [9.62, 8.54, 1.34], [7.7, 7.3, 1.78], [9.62, 16.33, 27.29], [7.7, 17.57, 27.74], [7.7, 13.26, 27.99], [9.62, 9.87, 28.49], [9.62, 14.45, 28.7], [7.7, 11.14, 28.9], [1.93, 14.84, 2.07], [0.0, 11.51, 2.12], [1.93, 10.38, 2.76], [0.0, 0.18, 2.81], [0.0, 13.71, 2.86], [1.93, 16.95, 3.27], [1.93, 3.62, 3.38], [0.0, 2.33, 3.88], [0.0, 6.78, 4.11], [1.93, 5.56, 4.7], [1.93, 9.95, 5.0], [0.01, 13.31, 5.2], [0.0, 8.72, 5.47], [1.94, 16.58, 5.64], [1.94, 12.11, 5.89], [0.01, 1.91, 6.19], [0.01, 15.37, 6.29], [1.93, 0.66, 6.71], [1.93, 5.13, 7.02], [0.0, 3.87, 7.52], [0.01, 8.31, 7.78], [1.94, 11.7, 8.2], [1.93, 7.09, 8.34], [0.02, 14.96, 8.61], [-0.0, 10.46, 8.77], [1.93, 0.27, 9.03], [1.98, 13.79, 9.23], [0.01, 17.1, 9.53], [0.0, 3.43, 9.84], [1.93, 2.2, 10.42], [1.93, 6.67, 10.66], [0.0, 5.38, 11.16], [-0.02, 10.06, 11.12], [2.07, 13.41, 11.54], [1.92, 8.83, 11.72], [0.0, 16.69, 11.77], [1.93, 15.55, 12.41], [0.18, 12.23, 12.17], [1.92, 1.7, 12.76], [0.0, 0.46, 13.21], [-0.0, 4.78, 13.45], [1.93, 8.16, 13.95], [1.92, 3.59, 14.16], [-0.0, 6.9, 14.37], [1.91, 15.9, 14.71], [-0.15, 12.65, 15.08], [-0.0, 17.18, 15.13], [1.86, 13.78, 15.63], [1.92, 9.5, 15.89], [-0.05, 10.73, 16.45], [1.91, 3.2, 16.62], [-0.02, 6.52, 16.66], [1.9, 7.65, 17.32], [-0.01, 17.85, 17.36], [-0.01, 4.33, 17.41], [1.91, 1.09, 17.81], [1.9, 14.41, 17.93], [-0.02, 15.71, 18.43], [0.02, 11.23, 18.79], [1.94, 12.48, 19.27], [1.92, 8.07, 19.56], [-0.01, 4.73, 19.75], [-0.01, 9.27, 20.1], [1.92, 1.46, 20.18], [1.92, 5.92, 20.46], [-0.01, 16.13, 20.74], [-0.01, 2.67, 20.84], [1.91, 17.38, 21.26], [1.92, 12.91, 21.59], [-0.01, 14.16, 22.06], [-0.0, 9.67, 22.41], [1.92, 6.33, 22.78], [1.92, 10.93, 22.9], [-0.01, 3.08, 23.17], [-0.0, 7.54, 23.46], [1.92, 17.76, 23.58], [1.92, 4.27, 23.87], [-0.01, 0.93, 24.07], [-0.0, 14.6, 24.38], [1.92, 15.82, 24.95], [1.92, 11.35, 25.21], [-0.0, 12.65, 25.7], [-0.0, 7.91, 25.82], [1.92, 4.68, 26.21], [1.92, 9.2, 26.27], [-0.0, 1.35, 26.32], [1.92, 2.49, 26.96], [-0.0, 5.8, 27.01], [5.78, 14.84, 2.07], [3.85, 11.52, 2.12], [5.78, 10.37, 2.76], [3.86, 0.18, 2.81], [3.86, 13.71, 2.86], [5.78, 16.95, 3.26], [5.78, 3.62, 3.38], [3.86, 2.32, 3.88], [3.85, 6.79, 4.12], [5.78, 5.57, 4.7], [5.78, 9.96, 5.01], [3.86, 13.31, 5.2], [3.85, 8.73, 5.5], [5.8, 16.59, 5.62], [5.78, 12.11, 5.9], [3.86, 1.9, 6.19], [3.88, 15.38, 6.27], [5.78, 0.65, 6.71], [5.78, 5.13, 7.02], [3.86, 3.86, 7.52], [3.86, 8.35, 7.82], [5.78, 11.7, 8.22], [5.78, 7.1, 8.35], [3.9, 14.97, 8.58], [3.86, 10.48, 8.88], [5.78, 0.26, 9.03], [5.8, 13.76, 9.32], [3.86, 17.1, 9.52], [3.85, 3.43, 9.84], [5.78, 2.2, 10.41], [5.78, 6.68, 10.66], [3.85, 5.38, 11.16], [3.85, 10.12, 11.25], [5.83, 13.35, 11.66], [5.77, 8.82, 11.72], [3.86, 16.69, 11.77], [5.78, 15.54, 12.42], [3.9, 12.22, 12.45], [5.78, 1.7, 12.76], [3.85, 0.46, 13.2], [3.85, 4.76, 13.45], [5.78, 8.16, 13.95], [5.78, 3.58, 14.16], [3.86, 6.87, 14.36], [5.77, 15.91, 14.71], [3.79, 12.6, 14.9], [3.84, 17.18, 15.13], [5.72, 13.79, 15.63], [5.76, 9.49, 15.88], [3.84, 10.74, 16.32], [5.76, 3.2, 16.62], [3.83, 6.52, 16.66], [5.76, 7.65, 17.3], [3.84, 17.85, 17.35], [3.84, 4.33, 17.41], [5.76, 1.09, 17.81], [5.75, 14.41, 17.92], [3.83, 15.71, 18.42], [3.85, 11.24, 18.67], [5.77, 12.47, 19.25], [5.77, 8.07, 19.55], [3.84, 4.72, 19.75], [3.84, 9.3, 20.05], [5.76, 1.46, 20.18], [5.77, 5.92, 20.45], [3.84, 16.13, 20.74], [3.84, 2.67, 20.84], [5.75, 17.38, 21.27], [5.77, 12.9, 21.57], [3.85, 14.17, 22.07], [3.84, 9.68, 22.37], [5.77, 6.34, 22.78], [5.77, 10.93, 22.89], [3.84, 3.08, 23.17], [3.84, 7.55, 23.44], [5.76, 17.77, 23.58], [5.77, 4.28, 23.87], [3.84, 0.93, 24.08], [3.85, 14.6, 24.38], [5.77, 15.83, 24.96], [5.77, 11.35, 25.21], [3.85, 12.65, 25.7], [3.85, 7.91, 25.8], [5.77, 4.68, 26.21], [5.77, 9.2, 26.26], [3.84, 1.35, 26.32], [5.77, 2.49, 26.96], [3.85, 5.81, 27.0], [9.63, 14.84, 2.07], [7.7, 11.52, 2.12], [9.62, 10.38, 2.76], [7.71, 0.18, 2.81], [7.7, 13.71, 2.86], [9.63, 16.95, 3.27], [9.63, 3.62, 3.38], [7.7, 2.33, 3.87], [7.7, 6.79, 4.13], [9.62, 5.56, 4.7], [9.63, 9.96, 5.0], [7.7, 13.31, 5.2], [7.7, 8.73, 5.5], [9.63, 16.58, 5.64], [9.62, 12.11, 5.89], [7.7, 1.91, 6.19], [7.71, 15.37, 6.29], [9.63, 0.66, 6.71], [9.63, 5.13, 7.02], [7.7, 3.87, 7.52], [7.7, 8.35, 7.82], [9.62, 11.7, 8.21], [9.63, 7.09, 8.34], [7.72, 14.95, 8.61], [7.7, 10.48, 8.89], [9.63, 0.27, 9.03], [9.65, 13.76, 9.31], [7.71, 17.09, 9.53], [7.7, 3.43, 9.84], [9.63, 2.2, 10.41], [9.62, 6.66, 10.66], [7.7, 5.37, 11.16], [7.7, 10.12, 11.26], [9.69, 13.35, 11.66], [9.61, 8.82, 11.71], [7.71, 16.68, 11.78], [9.64, 15.53, 12.43], [7.76, 12.22, 12.46], [9.63, 1.7, 12.76], [7.7, 0.46, 13.2], [7.7, 4.77, 13.45], [9.63, 8.2, 13.95], [9.62, 3.59, 14.16], [7.71, 6.89, 14.36], [9.62, 15.89, 14.72], [7.64, 12.6, 14.92], [7.7, 17.18, 15.13], [9.5, 13.82, 15.73], [9.6, 9.5, 15.9], [7.67, 10.73, 16.34], [9.61, 3.19, 16.62], [7.68, 6.52, 16.65], [9.6, 7.66, 17.32], [7.69, 17.85, 17.36], [7.69, 4.33, 17.41], [9.61, 1.09, 17.81], [9.58, 14.44, 17.99], [7.66, 15.72, 18.45], [7.69, 11.24, 18.68], [9.61, 12.46, 19.27], [9.61, 8.07, 19.56], [7.69, 4.73, 19.75], [7.69, 9.3, 20.05], [9.62, 1.46, 20.18], [9.62, 5.92, 20.46], [7.67, 16.14, 20.76], [7.69, 2.67, 20.84], [9.61, 17.38, 21.26], [9.61, 12.9, 21.58], [7.69, 14.16, 22.07], [7.69, 9.68, 22.37], [9.62, 6.33, 22.78], [9.62, 10.93, 22.9], [7.69, 3.08, 23.17], [7.69, 7.54, 23.44], [9.62, 17.76, 23.58], [9.62, 4.27, 23.87], [7.69, 0.93, 24.07], [7.69, 14.6, 24.38], [9.62, 15.82, 24.95], [9.62, 11.35, 25.21], [7.7, 12.65, 25.7], [7.7, 7.91, 25.8], [9.62, 4.68, 26.21], [9.62, 9.2, 26.27], [7.7, 1.35, 26.32], [9.62, 2.48, 26.96], [7.7, 5.81, 27.0], [0.29, 10.59, 13.84]]}, "notes_on_the_results": {"doubts": ["For the Si interstitial, at the boundary: in r²SCAN, HSE06, DD-PBE0 and PBEsol, its highest point along [11-3] has a filled level above the crystal's conduction edge, so the defect's own charge there may not be the cell's.", "For the Si interstitial, at the boundary: in DD-PBE0, the program doubts its electronic state at its highest point along [11-3].", "For the Si vacancy, in the perfect crystal: the final single point at its highest point in any direction is magnetic, which lowers it by 0.08 eV in r²SCAN, and it wasn't relaxed in that state."]}, "run_times": ["search for forms and paths on the learned potential PET-MAD, 3 runs (217 to 301 atoms): 4 to 13,552 s each on 16 vCPUs (AMD EPYC, Intel Xeon).", "r²SCAN relaxations of forms, paths and saddles in the DFT code, 131 runs (215 to 301 atoms): 52 to 12,472 s each on 8 vCPUs (AMD EPYC, AMD EPYC 9755, Intel Xeon, Intel Xeon 6975P-C, Intel Xeon Platinum 8375C).", "search for forms and paths on the learned potential PET-MAD, 58 runs (215 to 301 atoms): 4 to 12,727 s each on 8 vCPUs (AMD EPYC, AMD EPYC 9755, Intel Xeon).", "r²SCAN single point, with a search for lower electronic states, in the DFT code, 32 runs (299 to 301 atoms): 17 to 62 s each on one H100.", "HSE06 stresses of the perfect crystal, for its lattice, in the DFT code (2 atoms): 7 s on 16 vCPUs (AMD EPYC).", "HSE06 single point, with a search for lower electronic states, in the DFT code, 14 runs (216 to 301 atoms): 23 to 130 s each on one H100.", "r²SCAN electronic permittivity of the perfect crystal (2 atoms): 3 s on 16 vCPUs (AMD EPYC).", "DD-PBE0 stresses of the perfect crystal, for its lattice, in the DFT code (2 atoms): 12 s on 16 vCPUs (AMD EPYC).", "DD-PBE0 single point, with a search for lower electronic states, in the DFT code, 13 runs (217 to 301 atoms): 25 to 182 s each on one H100.", "PBEsol stresses of the perfect crystal, for its lattice, in the DFT code (2 atoms): 3 s on 16 vCPUs (AMD EPYC).", "PBEsol single point, with a search for lower electronic states, in the DFT code, 10 runs (299 to 301 atoms): 13 to 21 s each on one H100.", "r²SCAN band edges of the perfect crystal (2 atoms): 3 s on 16 vCPUs (AMD EPYC).", "HSE06 band edges of the perfect crystal (2 atoms): 5 s on 16 vCPUs (AMD EPYC).", "DD-PBE0 band edges of the perfect crystal (2 atoms): 5 s on 16 vCPUs (AMD EPYC).", "PBEsol band edges of the perfect crystal (2 atoms): 3 s on 16 vCPUs (AMD EPYC).", "r²SCAN single point, with a search for lower electronic states, in the DFT code, 6 runs (215 to 217 atoms): 214 to 1,288 s each on 8 vCPUs (AMD EPYC, AMD EPYC 9755, Intel Xeon).", "HSE06 single point, with a search for lower electronic states, in the DFT code, 2 runs (215 atoms): 22 to 56 s each on one H200.", "DD-PBE0 single point, with a search for lower electronic states, in the DFT code, 3 runs (215 to 216 atoms): 26 to 92 s each on one H200.", "PBEsol single point, with a search for lower electronic states, in the DFT code, 6 runs (215 to 217 atoms): 145 to 642 s each on 8 vCPUs (AMD EPYC, AMD EPYC 9755, Intel Xeon)."]}